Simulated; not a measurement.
{"step": "Al(EtCp)* → Al* + (EtCp)*", "abbreviations": {"EtCp": "ethylcyclopentadienyl, C7H9"}, "face": "NiAl(100)", "about": "Part of a network of reactions for the thermal atomic layer deposition of NiAl on itself. The slab was cut from the crystal at rev-vdW-DF2's lattice (a = 2.881 Å), and is 8.6 Å thick, with its lowest 57% of atoms held and Al outermost. In rev-vdW-DF2 its surface energy is 26% above that of the lowest face that was tried, (110), at chemical potentials midway between those of the film's equilibria with its two neighbouring solids. In rev-vdW-DF2's tests of this slab with Cl, CO and an adatom, a finer k-mesh than the energies' moved an energy of adsorption by up to 0.02 eV (1.4%), a wider cell (where the site was the same) by 0.007 eV (0.4%), and more held layers by 0.03 eV (1.9%), where the percentages are of those energies' mean size.", "method": "Plane-wave PAW DFT in our DFT code. rev-vdW-DF2 made the structures and vibrations, from starts that learned potentials proposed, and r²SCAN+rVV10, optB88-vdW and RPBE are single points on those structures. optB88-vdW is close kin to rev-vdW-DF2, so their agreement shows little, and RPBE has no dispersion, so it binds large fragments too weakly. A star marks what is adsorbed. Each fragment is alone in its cell on a clean face, where a film that grows is crowded and rough. Energies are electronic, with no zero-point energy unless they say so. The slab is Al48Ni36, with its lowest 48 atoms held, in a cell of 1.00 nm² by 27.5 Å, with a dipole correction. Its k-mesh is 2×2 shifted for structures and 3×3 shifted for energies, which are extrapolated from a Gaussian smearing of 0.2 eV. Each energy had a search for lower electronic states. rev-vdW-DF2's also tested for a magnet, and the other methods have spin only where it found one. Wavenumbers are with the slab held still, so by the reduced mass the stretch of a bond to one of its atoms is too low, by up to about half where that atom is much the lighter. Reactants and products are each at their lowest found, and apart, from runs that aren't among those timed here. Free molecules and solids were relaxed in rev-vdW-DF2 too, in cells and meshes of their own, and each method has one cutoff for them and the slab. Atoms count as bonded within 1.22 times the sum of their covalent radii plus 0.1 Å, and hollows of different stacking aren't told apart.", "search": "The learned potential PET-MAD began 32 scans, and refined the lowest. Another learned potential climbed from 32 copies of the lowest tops. A second search began from a low pose of Al(EtCp)* that DFT had relaxed. DFT tried 4 of the lowest paths, and a lower one may exist. Moves between sites and conformers are taken to be faster than the step. One calculator jumped between all these structures, which is the likely cause of any warning on its trajectory's energy.", "known_errors": ["Against 15 barriers of small molecules on Ru, Rh, Ir and NiAl, derived from measurements (three are those of functionals that match molecular beams, one of them RPBE), the mean absolute error was 0.41 eV (46% of the mean size) in rev-vdW-DF2, 0.50 (55%) in r²SCAN+rVV10, 0.35 (39%) in optB88-vdW and 0.16 (18%) in RPBE. On average rev-vdW-DF2 put the 7 from the gas 0.56 eV (77%) too low, the 5 splittings on the surface 0.29 eV (31%) too low and the 3 recombinations 0.28 eV (22%) too high. In rev-vdW-DF2, 29 differences between them of over 0.2 eV (0.87 on average) were 58% off, and 86% had the right sign. So rev-vdW-DF2 missed our pass mark (0.2 eV and 25%, with differences under 50% off and 85% right in sign). RPBE met it. Trends between faces are barely tested. No measured case had a halogen, a precursor or a large ligand, or was on Mo or a silicide.", "In all 26 whole reactions that were checked against tabulated enthalpies (of metal halides, carbonyls and RuO₄), all four methods put the way from the gaseous precursor to the film too far uphill, by a mean 1.6 to 1.9 eV a molecule (47% to 57% of the mean size). Their spread doesn't show this error, and how it's shared among the steps is unknown.", "A random 162 steps were searched again on PET-MAD alone, about three times as hard and from another seed. In rev-vdW-DF2 its top was over 0.1 eV lower (about 14% of a typical barrier) in 24, and that much higher in 11. Only 10 of the lower ones were converged saddles that lead to the products, and those were at most 0.5 eV lower.", "As a test of the program alone, VASP made r²SCAN+rVV10 single points on the same structures for 1099 steps of smaller fragments without spin. Its barriers differed from our DFT code's by a mean 0.004 eV (0.6% of their mean size), and by at most 0.03."], "outcome": "The top is a saddle that was converged on DFT's forces, with a negative curvature along its mode. DFT relaxations from its two sides gave the structures before and after it. Those could stop at 0.05 eV/Å, so either may be a shelf and no true minimum.", "top_above_the_reactants_eV": {"rev-vdW-DF2": 0.51, "r²SCAN+rVV10": 0.45, "optB88-vdW": 0.52, "RPBE": 0.02, "range": "0.50 eV, 133% of their mean size (0.07 eV without RPBE)"}, "top_above_the_free_molecule_eV": {"rev-vdW-DF2": -2.12, "r²SCAN+rVV10": -2.39, "optB88-vdW": -2.16, "RPBE": -1.1, "range": "1.29 eV, 66% of their mean size (0.27 eV without RPBE)", "signs": "agree"}, "reaction_energy_eV": {"rev-vdW-DF2": -1.07, "r²SCAN+rVV10": -1.24, "optB88-vdW": -1.06, "RPBE": -1.26, "range": "0.20 eV, 17% of their mean size (0.18 eV without RPBE)", "signs": "agree"}, "rates": {"about": "By transition-state theory, at kT/h over the highest in free energy of the top and the two sides, with no tunnelling, diffusion or count of equivalent paths. Where two fragments meet, a constant is per site, and is to be multiplied by both coverages. The adsorbate's atoms vibrate harmonically on a rigid slab, with imaginary modes and those under 50 cm⁻¹ raised to that, which understates the entropy of what is loosely bound.", "°C": [200, 300, 400], "forward": {"rev-vdW-DF2_zero_point_change_to_the_top_eV": 0.04, "rev-vdW-DF2_prefactor_over_the_top_at_300_°C_per_s": "1.1e+14", "log10_rate_constant_per_s": {"rev-vdW-DF2": [8.2, 9.3, 10.0], "r²SCAN+rVV10": [8.8, 9.8, 10.5], "optB88-vdW": [8.0, 9.1, 9.9], "RPBE": [13.0, 13.1, 13.1], "range": [5.0, 4.0, 3.2], "range_without_RPBE": [0.8, 0.7, 0.6]}}, "backward": {"rev-vdW-DF2_zero_point_change_to_the_top_eV": 0.01, "rev-vdW-DF2_prefactor_over_the_top_at_300_°C_per_s": "2.9e+13", "log10_rate_constant_per_s": {"rev-vdW-DF2": [-3.5, -0.5, 1.6], "r²SCAN+rVV10": [-4.7, -1.5, 0.7], "optB88-vdW": [-3.6, -0.5, 1.6], "RPBE": [-0.7, 1.7, 3.3], "range": [4.0, 3.2, 2.6], "range_without_RPBE": [1.2, 1.0, 0.9]}}, "from_the_gas": {"about": "Of an ideal gas that is trapped at every collision, and then either leaves or takes this step, on 15 sites a nm².", "collisions_per_site_and_s_at_10_Pa": [7400.0, 6700.0, 6200.0], "log10_chance_per_collision": {"rev-vdW-DF2": [0.0, 0.0, 0.0], "r²SCAN+rVV10": [0.0, 0.0, 0.0], "optB88-vdW": [0.0, 0.0, 0.0], "RPBE": [0.0, 0.0, 0.0], "range": [0.0, 0.0, 0.0], "range_without_RPBE": [0.0, 0.0, 0.0]}}}, "in_rev-vdW-DF2": {"apart": {"Al(EtCp)*": "Al to 4 Al; C to 1 Al (×4)", "Al*": "Al to 4 Al", "(EtCp)*": "C to 1 Al (×4)"}, "along_the_path": {"before": {"eV_against_the_top_on_the_structures_mesh": -0.14, "parting_Al1–C16_Å": 2.08, "bonded": "Al to 4 Al"}, "top": {"eV_against_the_top_on_the_structures_mesh": 0.0, "parting_Al1–C16_Å": 2.21, "bonded": "Al to 4 Al"}, "after": {"eV_against_the_top_on_the_structures_mesh": -0.56, "parting_Al1–C16_Å": 3.37, "bonded": "Al to 4 Al; C to 1 Al (×2)"}}, "at_the_top": {"bonds_to_the_slab_Å": {"Al1–Al(s)": [2.6, 2.61, 2.68, 2.69]}, "own_bonds_Å": {"C2–C6": 1.53, "C6–C9": 1.5, "C9–C10": 1.4, "C10–C12": 1.45, "C12–C14": 1.39, "Al1–C16": 2.21, "C9–C16": 1.46, "C14–C16": 1.45}, "bader_charge_e": "not given, as its basins were doubtful", "work_function_eV": {"clean": 4.22, "with_it": 3.75}, "largest_move_of_a_slab_atom_Å": 0.24, "wavenumbers_cm-1": "34i 42 61 84 103 119 177 200 220 230 235 283 327 414 583 585 622 688 694 738 775 809 844 884 968 978 1003 1041 1054 1058 1148 1195 1236 1272 1321 1355 1363 1397 1408 1438 1444 1468 2800 2915 2936 2983 3013 3033 3040 3063 3122", "structure_Å": "Al1 0.00 0.00 1.78; C2 4.60 0.64 3.77; H3 5.00 1.11 2.86; H4 5.24 -0.22 4.00; H5 4.68 1.36 4.60; C6 3.15 0.19 3.56; H7 2.79 -0.36 4.45; H8 3.12 -0.55 2.73; C9 2.20 1.30 3.25; C10 2.50 2.56 2.73; H11 3.50 2.97 2.62; C12 1.28 3.33 2.64; H13 1.22 4.41 2.49; C14 0.23 2.54 3.10; H15 -0.81 2.85 3.21; C16 0.75 1.23 3.45; H17 0.33 0.65 4.28; Al(s) -0.49 1.78 -0.06; Al(s) 1.83 0.24 -0.05; Al(s) -2.03 -0.49 0.11; Al(s) 0.33 -2.07 0.10"}}, "notes": ["No barrier was sought between the gas and its adsorbed state."], "notes_on_the_results": {"doubts": ["Al(EtCp)* has a ring that lies on the slab, and holds its Al by only one carbon, so it's well on the way to splitting."]}, "run_times": ["a search for a fragment's poses with the learned potential PET-MAD (101 atoms): 1,203 s on 16 vCPUs (Intel Xeon).", "a search for a step's saddles with the learned potential PET-MAD, 2 runs (101 atoms): 872 to 2,593 s each on 16 vCPUs (AMD EPYC, Intel Xeon).", "rev-vdW-DF2 search for a saddle and its ends in our DFT code, with the learned potential PET-MAD choosing the steps, 3 runs (101 atoms): 398 to 981 s each on 16 vCPUs (AMD EPYC, Intel Xeon).", "rev-vdW-DF2 relaxation of a slab in our DFT code (84 atoms): 53 s on 16 vCPUs (Intel Xeon).", "rev-vdW-DF2 single point on a slab in our DFT code, with a search for lower electronic states, 3 runs (84 to 101 atoms): 37 to 493 s each on 16 vCPUs (AMD EPYC, Intel Xeon).", "r²SCAN+rVV10 single point on a slab in our DFT code, with a search for lower electronic states, 2 runs (84 to 101 atoms): 130 to 472 s each on 16 vCPUs (AMD EPYC, Intel Xeon).", "optB88-vdW single point on a slab in our DFT code, with a search for lower electronic states, 2 runs (84 to 101 atoms): 61 to 73 s each on 16 vCPUs (AMD EPYC, Intel Xeon).", "RPBE single point on a slab in our DFT code, with a search for lower electronic states, 2 runs (84 to 101 atoms): 44 to 51 s each on 16 vCPUs (Intel Xeon).", "searches for saddles and their ends with a learned potential, and not DFT (101 atoms): 9 s on one shared H100.", "rev-vdW-DF2 force constants of an adsorbate by finite differences in our DFT code, 3 runs (101 atoms): 680 to 1,449 s each on 16 vCPUs (Intel Xeon)."]}